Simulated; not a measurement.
{"formula": "TaVRuAl", "space_group": "F-43m", "property": "Bader charges", "method": {"name": "r²SCAN, with Bader's analysis of the density", "program": "our DFT code", "known_error": "In our tests on over 100 crystals, our DFT code's and VASP's mean charges of an element differed by 0.01 e in the median, and by about 0.3 e at most, in perchlorates, where our DFT code's match a calculation with all the electrons."}, "notes": ["A Bader charge is not an oxidation state: in a salt it's usually smaller, and in an alloy it also counts how the atoms share the space.", "Our own script averages the atoms' charges, and gives any maximum of the density on a bond between two like atoms of a non-metal or metalloid to those atoms.", "Electrons between the atoms, as in an electride, count as an atom's unless the density has a maximum there.", "The values leave out spin–orbit coupling.", "The remaining notes are on the crystal's structure and ground state.", "r²SCAN can give a metal moments that are too large, or that the real one lacks, and can choose the wrong order."], "structure": {"cell": {"a": 6.216}, "sites": [["Ta", "4a", 0, 0, 0], ["V", "4c", 0.25, 0.25, 0.25], ["Ru", "4d", 0.75, 0.75, 0.75], ["Al", "4b", 0.5, 0.5, 0.5]], "relaxed_in": "r²SCAN", "starting_structure": "a calculated one from the Alexandria database"}, "values": {"mean_charges_e": {"Ta": 0.75, "V": 0.5, "Ru": -2.47, "Al": 1.23}, "mean_basin_volumes_Å3": {"Ta": 15.3, "V": 12.1, "Ru": 23.9, "Al": 8.8}}, "ground_state": {"method": "r²SCAN", "program": "our DFT code", "energy_above_hull_meV_per_atom": 16, "magnetic_order": "ferromagnetic"}, "run_times": {"this_property": ["Our DFT code, r²SCAN single point with Bader charges (4 atoms, 15×15×15 k-mesh, spin-polarised): 21 s on 4 vCPUs (AMD EPYC)."]}}